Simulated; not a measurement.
{"material": "amorphous SiO₂/largely crystalline HfO₂ with an oxide layer of 50% Ge and 50% Pm", "family": "dipole layers between amorphous silica and largely crystalline hafnia", "design": {"dopant": "Pm", "codopant": "Ge", "share": 50}, "added_cations_1e14_per_cm2": {"Ge": 3.63, "Pm": 3.63}, "method": "Learned potentials made this structure. NEP89 quenched the two films, and PET-MAD relaxed them, and then, with every mass set to 25 u, melted the middle of the stack at 5000 K, held it at 3200 K for 4.5 ps, cooled it to 1400 K in 9 ps and then to 100 K, and relaxed it. r²SCAN in our DFT code at 500 eV (PAW, Γ point, dipole correction) then relaxed it for up to 12 steps, towards 0.12 eV/Å. Atoms tagged 0 stayed where the potentials put them, and those tagged 2 moved as one body. The undoped stacks' and crystalline oxides' values were calculated beforehand in our DFT code, with the same PAW files. A threshold shift is the vacuum step of a blank, which is the same stack with a layer of HfO₂, less this stack's. The learned potential is poor for open 4f shells, so it melted La in place of Pm, and only the DFT relaxation tells the two apart. There Pm is trivalent, with its 4f electrons held in the core, so their levels are left out of the gap.", "check_against_measurements": "This method missed its check: for six elements, differences between mean shifts were 0.32 V off, where 0.25 was allowed and predicting no change gives 0.44. That supports a large change's direction, and not its size. The other quantities are unchecked. No measured shift was compared for Ge. No measured shift was compared for Pm.", "limits": "There is no silicon channel, gate metal or fixed charge, and the layer was put at the interface by hand. The potentials have no explicit long-range electrostatics. PET-MAD's energies favour large dipoles more than r²SCAN's do, so it probably exaggerates differences between layers. The slab's free faces can set its gap. The melt's height is fixed by an assumed volume for each oxide, which the added thickness mostly repeats.", "note": "This is one small glass. Its step scatters from glass to glass by 0.6 to 1.2 V, depending on the layer, so only the mean of many is a prediction. A state's shares are as our DFT code divides it among the atoms, and another division would give other shares.", "caution": "Some of these results are doubtful; see the notes after them.", "zero_of_the_shifts": "The blank only adds HfO₂ to HfO₂, which should shift nothing, yet its vacuum step lies 0.26 ± 0.05 V from that of the stack with no layer, for an unknown cause. So the zero of these shifts is unsure by about that much, and those from the blank were mostly more negative than the measured ones. This layer's mean shift is negative from the blank and positive from the stack with no layer, so the calculation doesn't show which way it moves a threshold.", "threshold_shift_of_all_cells_V": {"mean": -0.233, "standard_error": 0.072, "cells": 126, "mean_from_the_stack_with_no_layer": 0.036}, "r2SCAN": {"vacuum_step_hafnia_less_silica_eV": 0.076, "slab_gap_eV": 3.577, "highest_filled_state_shares": {"O": 0.94, "Si": 0.01, "Hf": 0.04, "Ge": 0.0, "Pm": 0.01}, "lowest_empty_state_shares": {"O": 0.57, "Si": 0.13, "Hf": 0.02, "Ge": 0.09, "Pm": 0.19}, "threshold_shift_V": -1.366, "largest_force_left_eV_per_angstrom": 0.337, "dopants": {"Ge": {"effective_coordination_number": 3.9, "oxygen_bond_angstrom": 1.755, "share_of_its_oxygens_on_Si": 0.47, "share_of_its_oxygens_on_Hf": 0.33}, "Pm": {"effective_coordination_number": 5.2, "oxygen_bond_angstrom": 2.347, "share_of_its_oxygens_on_Si": 0.55, "share_of_its_oxygens_on_Hf": 0.45}}, "Si_O_Si_bridges": 41, "oxygens_on_one_Si": 14, "O_O_bonds": 0}, "structure_from_the_learned_potentials": {"cell_angstrom": [10.5, 10.5, 29.0], "elements": "O O O Si O Si Si Si Si O O O Si O O Si O O Si O Si O O Si O Si O Si O Si O O O O O Si O O Si O Si O O O O O O Si O O O O O O O Si O Si Si Si Si O Si O O O O O Si O O O O Hf O Hf Hf O O O O O O O O O Hf Hf O O O Hf O Hf O O O O Hf O Hf O O O Hf O Hf Hf O O O O Hf Hf Hf O Hf Hf O Hf O O O Hf Hf Hf O O O Hf O Hf O O O O O O O O Hf O O O O O O O Ge Pm O O Pm O Ge O Ge Pm O O O O O Pm Ge O", "tags": "1010011110010111110000110000100011111101010100100001000111101011010101002212212212222111212111222221221121112122122111121111221212211121211112221111111111111111111111", "positions_angstrom": [[3.505, 5.438, 9.566], [8.64, 5.703, 7.424], [2.364, 9.827, 8.924], [5.654, 4.928, 6.615], [6.681, 10.021, 8.724], [6.119, 1.035, 9.003], [2.084, 4.493, 12.172], [4.436, 5.485, 10.948], [1.983, 4.93, 9.195], [6.353, 4.644, 8.061], [8.553, 8.902, 7.306], [2.932, 3.112, 11.971], [1.719, 0.686, 8.405], [9.598, 1.738, 10.584], [8.81, 4.932, 13.908], [0.508, 1.136, 11.09], [5.878, 9.413, 11.408], [0.634, 9.992, 11.331], [2.967, 1.622, 5.836], [2.766, 3.223, 5.525], [8.082, 9.222, 8.804], [2.188, 3.916, 7.894], [7.359, 7.892, 9.628], [0.474, 1.524, 14.184], [8.873, 7.211, 5.277], [7.969, 4.474, 8.271], [9.904, 9.843, 5.265], [2.728, 4.519, 6.479], [1.298, 4.779, 13.5], [0.227, 0.651, 5.806], [0.451, 7.987, 6.647], [4.494, 1.259, 5.343], [8.138, 3.147, 12.107], [9.357, 9.486, 9.667], [8.486, 4.231, 9.783], [3.069, 8.428, 9.127], [1.439, 1.5, 9.784], [5.456, 6.741, 11.023], [8.563, 2.838, 5.883], [4.823, 0.841, 9.951], [8.208, 5.837, 5.854], [7.162, 1.966, 9.818], [2.876, 1.287, 7.43], [5.253, 1.452, 12.464], [8.455, 3.114, 7.497], [5.592, 3.574, 5.749], [3.291, 5.682, 12.113], [9.53, 8.482, 6.093], [0.432, 0.506, 7.422], [6.58, 5.996, 5.806], [1.726, 0.815, 5.144], [2.238, 7.9, 10.476], [4.114, 5.325, 6.74], [0.811, 6.047, 8.433], [7.326, 1.817, 5.468], [9.026, 6.522, 13.686], [3.419, 10.187, 11.902], [4.878, 0.235, 11.465], [5.884, 8.151, 10.351], [1.43, 6.865, 7.181], [8.35, 2.756, 10.586], [1.761, 5.754, 6.03], [8.389, 3.364, 13.695], [1.279, 4.66, 10.644], [8.563, 4.352, 5.198], [5.287, 4.14, 11.256], [5.712, 1.647, 7.582], [4.648, 8.434, 9.32], [5.797, 2.002, 6.011], [9.688, 5.014, 19.717], [2.737, 7.598, 7.811], [9.898, 2.016, 5.502], [8.15, 3.028, 22.042], [9.624, 10.027, 23.427], [1.107, 1.3, 20.191], [9.626, 3.027, 23.427], [1.787, 8.277, 22.324], [6.868, 8.447, 20.213], [0.42, 4.775, 23.795], [2.9, 6.527, 22.039], [1.673, 4.736, 20.162], [5.621, 6.529, 21.845], [8.479, 1.278, 23.856], [3.228, 4.777, 23.854], [8.148, 6.53, 22.043], [9.686, 2.549, 14.321], [2.496, 1.573, 17.11], [0.779, 8.568, 14.878], [0.419, 8.278, 23.798], [3.907, 2.973, 17.87], [5.62, 10.027, 21.846], [5.145, 9.829, 19.871], [4.465, 6.014, 17.842], [0.574, 6.555, 19.659], [0.374, 3.026, 21.839], [5.668, 1.277, 23.802], [2.902, 3.027, 22.039], [8.48, 8.279, 23.856], [4.374, 3.026, 23.429], [6.722, 1.227, 20.143], [7.037, 1.278, 22.331], [3.227, 1.278, 23.852], [9.089, 2.652, 18.876], [0.216, 10.455, 14.479], [7.039, 4.778, 22.329], [6.22, 9.807, 18.072], [5.376, 6.375, 19.624], [0.485, 9.962, 19.487], [0.371, 10.026, 21.84], [7.14, 6.497, 18.45], [0.372, 6.528, 21.84], [8.48, 4.78, 23.855], [7.956, 8.379, 18.486], [7.035, 8.279, 22.332], [1.789, 4.776, 22.324], [9.018, 10.317, 18.784], [2.926, 4.813, 18.18], [7.707, 1.302, 18.412], [1.526, 8.342, 20.191], [4.371, 10.027, 23.43], [1.24, 5.997, 17.902], [4.215, 4.647, 19.918], [1.294, 3.139, 17.925], [8.062, 4.63, 18.66], [1.788, 1.278, 22.323], [9.624, 6.528, 23.427], [6.922, 1.168, 16.509], [5.669, 4.777, 23.8], [1.511, 2.046, 15.33], [4.372, 6.526, 23.43], [5.623, 3.026, 21.845], [5.11, 2.849, 19.725], [7.07, 2.987, 14.434], [4.149, 1.056, 19.69], [3.226, 8.277, 23.851], [4.299, 8.102, 19.767], [0.419, 1.278, 23.795], [6.752, 4.755, 20.276], [10.133, 6.925, 14.831], [6.562, 3.134, 18.29], [0.358, 3.156, 19.717], [2.899, 10.028, 22.04], [8.148, 10.028, 22.043], [5.667, 8.277, 23.805], [4.096, 0.575, 16.408], [8.573, 4.582, 16.76], [1.775, 8.186, 13.18], [0.845, 1.695, 12.574], [4.611, 3.106, 12.582], [10.062, 7.408, 10.272], [1.455, 0.056, 17.863], [2.269, 7.987, 15.809], [0.329, 4.552, 15.894], [9.809, 7.967, 19.003], [6.82, 7.72, 15.337], [5.718, 9.127, 15.225], [5.695, 10.425, 16.416], [5.904, 3.908, 16.048], [4.551, 3.908, 14.087], [2.712, 4.766, 16.111], [9.595, 6.826, 12.214], [7.721, 7.468, 13.837], [7.999, 8.261, 16.488], [3.503, 6.304, 14.775], [2.077, 9.128, 11.796], [5.814, 6.305, 15.376]]}, "structure_after_r2SCAN": {"cell_angstrom": [10.5, 10.5, 29.0], "elements": "O O O Si O Si Si Si Si O O O Si O O Si O O Si O Si O O Si O Si O Si O Si O O O O O Si O O Si O Si O O O O O O Si O O O O O O O Si O Si Si Si Si O Si O O O O O Si O O O O Hf O Hf Hf O O O O O O O O O Hf Hf O O O Hf O Hf O O O O Hf O Hf O O O Hf O Hf Hf O O O O Hf Hf Hf O Hf Hf O Hf O O O Hf Hf Hf O O O Hf O Hf O O O O O O O O Hf O O O O O O O Ge Pm O O Pm O Ge O Ge Pm O O O O O Pm Ge O", "tags": "1010011110010111110000110000100011111101010100100001000111101011010101002212212212222111212111222221221121112122122111121111221212211121211112221111111111111111111111", "positions_angstrom": [[3.468, 5.435, 9.579], [8.64, 5.703, 7.424], [2.297, 9.782, 8.879], [5.654, 4.928, 6.615], [6.681, 10.021, 8.724], [6.081, 1.015, 9.002], [1.97, 4.395, 12.085], [4.361, 5.486, 10.989], [1.959, 4.918, 9.184], [6.353, 4.644, 8.061], [8.553, 8.902, 7.306], [2.857, 3.047, 11.865], [1.719, 0.686, 8.405], [9.567, 1.614, 10.332], [8.772, 4.946, 13.724], [0.425, 1.039, 11.01], [5.846, 9.409, 11.394], [0.641, 9.894, 11.285], [2.967, 1.622, 5.836], [2.766, 3.223, 5.525], [8.082, 9.222, 8.804], [2.188, 3.916, 7.894], [7.334, 7.904, 9.623], [0.172, 1.371, 14.074], [8.873, 7.211, 5.277], [7.969, 4.474, 8.271], [9.904, 9.843, 5.265], [2.728, 4.519, 6.479], [1.087, 4.707, 13.34], [0.227, 0.651, 5.806], [0.451, 7.987, 6.647], [4.494, 1.259, 5.343], [8.286, 3.025, 11.991], [9.369, 9.501, 9.634], [8.498, 4.192, 9.753], [3.058, 8.422, 9.154], [1.457, 1.458, 9.797], [5.371, 6.751, 11.03], [8.563, 2.838, 5.883], [4.775, 0.806, 9.926], [8.208, 5.837, 5.854], [7.096, 1.971, 9.8], [2.876, 1.287, 7.43], [5.201, 1.431, 12.438], [8.455, 3.114, 7.497], [5.592, 3.574, 5.749], [3.155, 5.635, 12.101], [9.53, 8.482, 6.093], [0.432, 0.506, 7.422], [6.58, 5.996, 5.806], [1.726, 0.815, 5.144], [2.267, 7.914, 10.545], [4.114, 5.325, 6.74], [0.811, 6.047, 8.433], [7.326, 1.817, 5.468], [9.009, 6.566, 13.507], [3.368, 10.194, 11.884], [4.83, 0.212, 11.452], [5.864, 8.14, 10.348], [1.43, 6.865, 7.181], [8.376, 2.688, 10.469], [1.761, 5.754, 6.03], [8.224, 3.393, 13.544], [1.208, 4.584, 10.568], [8.563, 4.352, 5.198], [5.224, 4.16, 11.337], [5.712, 1.647, 7.582], [4.64, 8.444, 9.296], [5.797, 2.002, 6.011], [9.079, 4.649, 19.353], [2.737, 7.598, 7.811], [9.898, 2.016, 5.502], [7.433, 2.676, 21.551], [8.907, 9.675, 22.936], [0.511, 0.904, 19.58], [8.908, 2.675, 22.936], [1.069, 7.924, 21.832], [6.141, 8.07, 19.717], [-0.297, 4.423, 23.303], [2.182, 6.174, 21.548], [1.04, 4.413, 19.706], [4.904, 6.176, 21.354], [7.762, 0.926, 23.364], [2.51, 4.425, 23.362], [7.431, 6.178, 21.552], [9.405, 2.472, 14.292], [2.072, 1.176, 17.002], [0.618, 8.64, 15.278], [-0.298, 7.925, 23.306], [3.348, 2.741, 17.458], [4.902, 9.675, 21.355], [4.451, 9.507, 19.335], [4.042, 5.607, 17.296], [-0.078, 6.22, 19.219], [-0.344, 2.674, 21.348], [4.951, 0.924, 23.311], [2.185, 2.675, 21.547], [7.762, 7.927, 23.364], [3.656, 2.674, 22.938], [5.968, 0.91, 19.624], [6.32, 0.926, 21.84], [2.509, 0.926, 23.361], [8.477, 2.306, 18.43], [-0.116, 10.303, 14.276], [6.321, 4.426, 21.838], [5.613, 9.525, 17.578], [4.798, 6.107, 19.126], [-0.19, 9.566, 18.962], [-0.347, 9.674, 21.349], [6.592, 6.157, 18.008], [-0.346, 6.175, 21.349], [7.763, 4.428, 23.363], [7.316, 8.079, 18.039], [6.318, 7.926, 21.841], [1.072, 4.423, 21.832], [8.349, 9.992, 18.393], [2.345, 4.534, 17.749], [7.066, 0.988, 17.925], [0.869, 7.999, 19.713], [3.653, 9.674, 22.939], [0.587, 5.685, 17.476], [3.598, 4.403, 19.468], [0.775, 2.841, 17.538], [7.506, 4.285, 18.271], [1.07, 0.925, 21.832], [8.907, 6.175, 22.935], [6.42, 0.877, 16.004], [4.951, 4.424, 23.308], [1.249, 1.801, 15.193], [3.654, 6.174, 22.938], [4.906, 2.674, 21.354], [4.521, 2.612, 19.207], [6.748, 3.201, 14.01], [3.381, 0.674, 18.896], [2.509, 7.925, 23.36], [3.631, 7.779, 19.174], [-0.298, 0.926, 23.303], [6.074, 4.362, 19.78], [9.979, 7.001, 14.764], [5.978, 2.837, 17.781], [-0.253, 2.813, 19.238], [2.181, 9.675, 21.548], [7.431, 9.676, 21.552], [4.95, 7.925, 23.313], [3.518, 0.224, 15.992], [8.019, 4.352, 16.389], [1.774, 8.258, 13.425], [0.595, 1.651, 12.491], [4.516, 3.058, 12.582], [10.303, 7.612, 10.272], [0.696, -0.586, 17.132], [2.158, 7.797, 15.897], [-0.046, 4.399, 15.54], [9.17, 7.641, 18.544], [6.448, 7.641, 14.754], [5.323, 9.02, 14.593], [5.155, 10.184, 15.902], [5.661, 4.093, 15.727], [4.164, 3.772, 14.088], [2.146, 4.616, 15.773], [9.7, 6.848, 12.088], [7.591, 7.371, 13.449], [7.463, 8.078, 16.082], [3.065, 6.208, 14.608], [2.064, 9.094, 11.98], [5.412, 6.263, 14.823]]}, "notes_on_the_results": {"known_limit": "Where our DFT code holds a lanthanide's 4f shell in the core, it uses pslibrary's PAW files with an added f projector. That projector was set by agreement with VASP, so a repeat in VASP isn't wholly independent. "}, "run_times": ["melt and quench of 2 cells with the learned potential PET-MAD, 64 runs (166 atoms): 2,229 to 7,440 s each on 4 vCPUs (AMD EPYC, Intel Xeon).", "r²SCAN relaxation in our DFT code, 127 runs (166 atoms): 146 to 2,264 s each on 16 vCPUs (AMD EPYC, Intel Xeon).", "HSE06 single point in our DFT code, 4 runs (166 atoms): 524 to 1,050 s each on 16 vCPUs (AMD EPYC, Intel Xeon)."]}